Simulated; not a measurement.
{"formula": "Ni2Ge", "space_group": "P-1", "property": "relaxed structure and formation energy", "method": {"name": "r²SCAN", "program": "dft", "known_error": "On alloys and other crystals with few anions or none in our tests, it missed measured formation enthalpies by 0.05 eV per atom and volumes by 1.5% on average. Its competing phases and elements may have used any of our builds. Put on one zero, their energies agreed within 0.13 meV per atom in nine of ten, but about one magnetic run in fifty ended in another state."}, "notes": ["A learned potential took the relaxation's first steps, and DFT finished it. No distortion of lower symmetry was looked for, except any that an order of spins or orbitals brings, so the crystal may be unstable against one.", "The hull is built from a list of measured and predicted phases of these elements, in the same method. Most of those were relaxed by a learned potential and then loosely by DFT, which in a few left the potential's cell as it was.", "In our tests the cohesive energies of 22 transition metals missed by 0.4 eV per atom on average, and a compound carries its elements' errors in proportion.", "The states at the Fermi level are averaged over about 0.1 eV.", "A label such as Ni1 counts that element's sites, in the structure's order.", "The formation energy is relative to ferromagnetic fcc Ni and diamond Ge."], "structure": {"cell": {"a": 4.037, "b": 4.582, "c": 4.672, "alpha": 63.52, "beta": 76.05, "gamma": 64.76}, "sites": [["Ni", "2i", 0.0648, 0.2199, 0.2311], ["Ni", "2i", 0.3903, 0.6003, 0.2198], ["Ge", "2i", 0.2628, 0.1351, 0.7218]], "relaxed_in": "r²SCAN", "before_relaxation": {"source": "a calculated one from the Alexandria database", "space_group": "P-1", "cell": {"a": 4.083, "b": 4.644, "c": 4.747, "alpha": 63.09, "beta": 75.9, "gamma": 64.82}, "sites": [["Ni", "2i", 0.0687, 0.2184, 0.2299], ["Ni", "2i", 0.3952, 0.5978, 0.2197], ["Ge", "2i", 0.2597, 0.1363, 0.7211]]}}, "values": {"formation_energy_eV_per_atom": -0.167, "energy_above_hull_meV_per_atom": 94, "cohesive_energy_eV_per_atom": 4.56, "band_gap_eV": 0.0, "states_at_fermi_level_per_eV_per_atom": 0.37, "unenhanced_sommerfeld_coefficient_mJ_per_K2_per_mol_of_atoms": 0.87, "density_g_per_cm3": 9.04, "volume_Å3_per_atom": 11.64, "magnetic_order": "none", "dimensions_of_bonding": 3, "is_polar": false, "nearest_neighbours_Å": {"Ni–Ge": 2.33}, "neighbours": {"Ni1": "5 Ge at 2.41 to 2.76 Å and 7 Ni at 2.45 to 2.78 Å", "Ni2": "4 Ge at 2.33 to 2.49 Å and 7 Ni at 2.44 to 2.78 Å", "Ge": "9 Ni at 2.33 to 2.76 Å and 1 Ge at 2.80 Å"}, "lowest_mixture_of_other_formulas": [{"formula": "Ni5Ge3", "space_group": "C2/c", "share_of_atoms": 0.667, "formation_energy_eV_per_atom": -0.27, "structure_is_from": "the Materials Project"}, {"formula": "Ni3Ge", "space_group": "Pm-3m", "share_of_atoms": 0.333, "formation_energy_eV_per_atom": -0.244, "structure_is_from": "the Materials Project"}], "energy_above_that_mixture_meV_per_atom": 94}, "measured": ["Measured on Ni2Ge (Pnma): formation enthalpy -110.1 kJ/mol.", "Measured on Ni2Ge (Pnma): formation enthalpy -111 kJ/mol."], "notes_on_the_results": {"notes": ["Another structure of this formula, one from the Materials Project in space group Pnma, lies 92 meV per atom below the crystal. That structure has a formation energy of −0.258 eV per atom and 11.6 Å³ per atom, and is listed with 12 atoms in its primitive cell. On its own mesh of k-points, that structure's gap is zero in r²SCAN. The Materials Project or the COD lists a sample in that space group.", "No lower state came from starting with parallel spins."]}, "run_times": {"relaxation_and_ground_state": ["The learned potential PET-OMat, first guess at the structure, which DFT may not use (6 atoms): 10 s on 4 vCPUs (AMD EPYC).", "r²SCAN single point, 2 runs (6 atoms): 18 s (150 k-points, spin-polarised) and 18 s (504 k-points, light settings) on 4 vCPUs (Intel Xeon).", "r²SCAN single point, 3 runs (6 atoms): from 18 s (504 k-points, spin-polarised, light settings) to 24 s (1,287 k-points) on 16 vCPUs (Intel Xeon), summing to 64 s.", "r²SCAN relaxation, 2 runs (6 atoms): 20 s (560 k-points, 7 steps) and 42 s (1,287 k-points, 5 steps) on 16 vCPUs (Intel Xeon).", "r²SCAN single point with band energies (6 atoms, 648 k-points, bands at 1,490 k-points): 17 s on 16 vCPUs (Intel Xeon).", "Together these used 41 vCPU-minutes."]}}